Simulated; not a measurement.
{"property": "hyperfine couplings of a paramagnetic defect, as ESR and ENDOR would see them", "host": "bulk hexagonal BN", "formula": "BN", "defect": "Al on a site of B next to Si on a site of B", "symbol": "Al_B–Si_B", "charge": 0, "spin_S": "1/2", "method": "Every coupling is calculated by DFT, and not measured, in the plane-wave PAW program VASP 6.6.1 (a patched build), with the tensors as in Szász, Hornos, Marsman and Gali (Phys. Rev. B 88, 075202). Each is under its method's name: the screened hybrid HSE06; DD-PBE0, an unscreened hybrid with a share of 1/ε∞ = 0.262 of exact exchange (with ε∞ from r²SCAN in our DFT code); the meta-GGA r²SCAN; or the GGA PBEsol. With less exact exchange a trapped carrier tends to spread further. The cell has 168 sites, on the measured lattice (Wyckoff, Crystal Structures, volume 1, 1963), with the Γ point alone, a cutoff of 400 eV and the PAW files Al_GW, B, N and Si_GW. The starting structure and the spin came from an earlier search over sites, shapes and spins, in r²SCAN and HSE06 in our DFT code. HSE06 relaxed it at that spin, aiming at forces under 0.05 eV/Å. Each method was then made self-consistent at that one structure and spin, from HSE06's orbitals. The contact term includes VASP's perturbative term for the core's polarisation at B and N, which VASP finds with a GGA's potential in every method. It leaves out the frozen core's polarisation at Al and Si. The calculation is scalar-relativistic, with no spin–orbit coupling, and so has no g shift and no orbital term. It has no vibrations either. Nuclear spins, moments and abundances are from EasySpin's table, after Stone (IAEA INDC(NDS)-0658 and 0650).", "lab_check": "For nuclei other than transition-metal guests' own, the method passed its check against 73 measured couplings of 45 centres: HSE06's median error in a coupling's size was 7%, with 65 within 30%. DD-PBE0's was 7%, r²SCAN's 10% and PBEsol's 19%. HSE06's median error in 16 measured quadrupole couplings' sizes was 8%, and 58 of 71 centres had the point group of their source's model. Signs weren't checked, and many of the measured values were read from abstracts or from others' tables. Another 8 measured centres have no finished calculation.", "known_error": "In tests in HSE06 on a few centres, the largest coupling of the atom with the most spin changed by up to 7% in a cell twice as large (5 centres, in SiC, AlN, Si₃N₄ and HfO₂), by up to 3% with a higher cutoff and finer grids (9 centres), and by under 1% when relaxed further (10). In the first two of those tests, weaker couplings changed by up to 11% and 6%. All of those were at the Γ point. For five more centres in smaller cells of InGaZnO₄, In₂O₃ and ZnO, three of them at a mean-value point, the higher cutoff and finer grids changed none by over 4%. In narrower gaps the spin reaches further, and the errors are larger: for Se⁺ in Si, in PBEsol, 512 sites on a mesh changed the nearest Si's coupling by about 20%, and a weaker one by over a factor of two. Each PAW file was tested on a few small radicals or free ions, against all-electron X2C in PySCF in the same functional, with the coupling's operator by our own code. Each isotope below has VASP's error in a for the worst test with s-like spin, and for the worst with pure p or d spin, whose a comes from polarisation alone, where there was such a test. Those errors are percentages of the all-electron HSE06 value, and a positive one lies on the side away from zero. With p or d spin, much of r²SCAN's and PBEsol's difference from HSE06 in a is this error in the core's treatment, so b and the atoms' spins compare the functionals more fairly. The field gradients weren't tested in that way. Quadrupole couplings of B, Zn, Ga, Ge and In may be somewhat off. Searching 61 defects again, with three times the random moves, found a lower state at 7 of their 183 stable charges (4%).", "definitions": "Couplings are for H = S·A·I, with the state's whole spin S, and include the sign of the isotope's magnetic moment. The isotropic part a is the contact term. The axial part b is half of the dipolar principal value of largest size, so an axial tensor has a + 2b along its axis and a − b across it. At g = 2, 28.0 MHz splits a line by 1 mT. Vzz is the electric field gradient's principal value of largest size, and η is |Vxx − Vyy|/|Vzz|. In the methods other than HSE06, b and Vzz are from the principal values whose axes lie nearest to HSE06's. An atom's spin is the net spin, in electrons, of all the space that is nearer to it than to any other atom, so a vacancy's is shared among its neighbours. The parts by angular momentum are those within its PAW sphere, which misses much of a diffuse orbital and can take in some of a neighbour's. Places are in Å from the defect's middle. They and the axes are in the Cartesian frame of the primitive cell below. A small v is a vacancy.", "notes": ["The quadrupole coupling of Al may be somewhat too small, through its PAW file."], "structure_in_HSE06": {"in_words": "One Si lies 0.44 Å from a 3-fold site of B, with 3 N at 1.68 to 1.71 Å. One Al lies between the sites, with 4 N at 1.75 to 2.07 Å. A 3-fold site of B is empty, 2.34 Å from the Si and 1.09 Å from the Al. Those two atoms are 2.78 Å apart.", "atoms_as_element_x_y_z_spin": ["Si 0.83 -1.32 0.62 0.59", "Al -0.42 0.69 -0.85 0.00", "N -1.79 -0.16 -0.13 0.00", "N 1.11 -0.07 -0.47 0.09", "N 2.23 -2.28 0.49 0.05", "N -0.51 -2.27 0.17 0.05", "N -0.39 2.30 -0.17 0.00"]}, "spin_on_all_atoms_by_element": {"HSE06": {"Al": 0.0, "B": 0.1, "N": 0.31, "Si": 0.58}, "DD-PBE0": {"Al": 0.0, "B": 0.1, "N": 0.31, "Si": 0.59}, "r²SCAN": {"Al": 0.0, "B": 0.1, "N": 0.31, "Si": 0.58}, "PBEsol": {"Al": 0.0, "B": 0.13, "N": 0.31, "Si": 0.55}}, "isotopes": {"²⁹Si": {"I": "1/2", "γ/2π_MHz/T": -8.465, "natural_abundance_percent": 4.6832, "tests_on_radicals": {"with s-like spin": {"all_electron_a_in_HSE06_MHz": -416, "VASP's_error_percent": {"HSE06": 1, "r²SCAN": -5, "PBEsol": 2}}, "with pure p spin": {"all_electron_a_in_HSE06_MHz": -145, "VASP's_error_percent": {"HSE06": 3, "r²SCAN": -15, "PBEsol": 8}}, "VASP's_error_in_b_in_HSE06_percent": -1}}, "²⁷Al": {"I": "5/2", "γ/2π_MHz/T": 11.103, "Q_barn": 0.1466, "natural_abundance_percent": 100.0, "tests_on_radicals": {"with s-like spin": {"all_electron_a_in_HSE06_MHz": 640, "VASP's_error_percent": {"HSE06": -1, "r²SCAN": -5, "PBEsol": 0}}, "with pure p spin": {"all_electron_a_in_HSE06_MHz": -118, "VASP's_error_percent": {"HSE06": 4, "r²SCAN": 11, "PBEsol": -4}}, "VASP's_error_in_b_in_HSE06_percent": 0}}, "¹⁴N": {"I": "1", "γ/2π_MHz/T": 3.078, "Q_barn": 0.02044, "natural_abundance_percent": 99.632, "tests_on_radicals": {"with s-like spin": {"all_electron_a_in_HSE06_MHz": 127, "VASP's_error_percent": {"HSE06": 2, "r²SCAN": 13, "PBEsol": 5}}, "with pure p spin": {"all_electron_a_in_HSE06_MHz": 26.2, "VASP's_error_percent": {"HSE06": 6, "r²SCAN": 67, "PBEsol": 22}}, "VASP's_error_in_b_in_HSE06_percent": 3}}, "¹¹B": {"I": "3/2", "γ/2π_MHz/T": 13.663, "Q_barn": 0.04059, "natural_abundance_percent": 80.1, "tests_on_radicals": {"with s-like spin": {"all_electron_a_in_HSE06_MHz": 375, "VASP's_error_percent": {"HSE06": 1, "r²SCAN": 2, "PBEsol": 4}}, "with pure p spin": {"all_electron_a_in_HSE06_MHz": -22.0, "VASP's_error_percent": {"HSE06": 99, "r²SCAN": -81, "PBEsol": 5}}, "VASP's_error_in_b_in_HSE06_percent": 2}}}, "about_the_shells": "No symmetry was imposed on the runs. The approximate point group has those of the crystal's operations that keep the nearby atoms within 0.07 Å (0.2 Å in a flexible network, if its bonds match), and the main spins and their couplings within 15%, in HSE06 or on a mesh if one was run. Spins and tensors are averaged over it, since the supercell and its k-point often have less symmetry than the defect. Where they split like nuclei by more than that, the group found is too low. A shell is the nuclei of one element that lie about as far from the defect's middle and whose principal values match within about 5% of the largest, by symmetry or by chance. Its values are their mean, and its place, neighbours and axis are those of one of them. Only the defect's own atoms, those with the most spin and the most strongly coupled are given, and none that lies nearly as close to the defect's image in the next cell. The values are for one frozen structure, whose spin can be gathered on fewer atoms than ESR finds. A real centre that hops or tunnels between like distortions shows their average, and one on another of the host's sites may differ.", "approximate_point_group": "C1", "shells": [{"nucleus": "²⁹Si", "count": 1, "role": "the defect's own and the one with the most spin in HSE06", "place_Å": "0.83 -1.32 0.62", "neighbours": "3 N at 1.68 to 1.71 Å", "spin_on_each_atom": {"HSE06": 0.585, "DD-PBE0": 0.586, "r²SCAN": 0.584, "PBEsol": 0.55}, "spin_in_its_sphere_in_HSE06": {"s": 0.085, "p": 0.17, "d": 0.015}, "isotropic_a_MHz": {"HSE06": -769, "DD-PBE0": -771, "r²SCAN": -795, "PBEsol": -724}, "axial_b_MHz": {"HSE06": -59.7, "DD-PBE0": -59.9, "r²SCAN": -59.2, "PBEsol": -55.0}, "principal_values_in_HSE06_MHz": [-888, -710, -709], "axis_of_b_in_HSE06": "-0.14 0.35 0.93"}, {"nucleus": "²⁷Al", "count": 1, "role": "the defect's own", "place_Å": "-0.42 0.69 -0.85", "from_the_nearest_atom_with_the_most_spin_Å": 2.78, "neighbours": "4 N at 1.75 to 2.07 Å", "spin_on_each_atom": {"HSE06": 0.002, "DD-PBE0": 0.002, "r²SCAN": 0.002, "PBEsol": 0.003}, "spin_in_its_sphere_in_HSE06": {"d": 0.001}, "isotropic_a_MHz": {"HSE06": -3.87, "DD-PBE0": -3.88, "r²SCAN": -3.6, "PBEsol": -3.52}, "axial_b_MHz": {"HSE06": 0.64, "DD-PBE0": 0.64, "r²SCAN": 0.66, "PBEsol": 0.68}, "principal_values_in_HSE06_MHz": [-4.81, -4.21, -2.59], "axis_of_b_in_HSE06": "0.05 -0.46 0.88", "quadrupole_coupling_eQVzz/h_MHz": {"HSE06": 18.2, "DD-PBE0": 18.2, "r²SCAN": 17.7, "PBEsol": 18.0}, "η_in_HSE06": 0.1}, {"nucleus": "¹⁴N", "count": 1, "place_Å": "2.23 -2.28 0.49", "from_the_nearest_atom_with_the_most_spin_Å": 1.7, "neighbours": "2 B at 1.42 to 1.44 Å and 1 Si at 1.70 Å", "spin_on_each_atom": {"HSE06": 0.051, "DD-PBE0": 0.051, "r²SCAN": 0.051, "PBEsol": 0.051}, "spin_in_its_sphere_in_HSE06": {"s": 0.007, "p": 0.032}, "isotropic_a_MHz": {"HSE06": 20.7, "DD-PBE0": 20.8, "r²SCAN": 22.4, "PBEsol": 19.7}, "core's_part_of_a_in_HSE06_MHz": -2.19, "axial_b_MHz": {"HSE06": 2.74, "DD-PBE0": 2.75, "r²SCAN": 2.8, "PBEsol": 2.62}, "principal_values_in_HSE06_MHz": [26.2, 18.1, 17.8], "axis_of_b_in_HSE06": "-0.57 0.49 0.66", "quadrupole_coupling_eQVzz/h_MHz": {"HSE06": -1.0, "DD-PBE0": -1.01, "r²SCAN": -1.03, "PBEsol": -0.94}, "η_in_HSE06": 0.08}, {"nucleus": "¹⁴N", "count": 1, "place_Å": "1.11 -0.07 -0.47", "from_the_nearest_atom_with_the_most_spin_Å": 1.68, "neighbours": "1 B at 1.41 Å, 1 Si at 1.68 Å and 1 Al at 1.75 Å", "spin_on_each_atom": {"HSE06": 0.092, "DD-PBE0": 0.092, "r²SCAN": 0.093, "PBEsol": 0.09}, "spin_in_its_sphere_in_HSE06": {"s": 0.006, "p": 0.061}, "isotropic_a_MHz": {"HSE06": 14.1, "DD-PBE0": 14.2, "r²SCAN": 16.7, "PBEsol": 13.3}, "core's_part_of_a_in_HSE06_MHz": -4.75, "axial_b_MHz": {"HSE06": 5.12, "DD-PBE0": 5.14, "r²SCAN": 5.33, "PBEsol": 4.79}, "principal_values_in_HSE06_MHz": [24.4, 9.17, 8.81], "axis_of_b_in_HSE06": "-0.30 -0.05 0.95", "quadrupole_coupling_eQVzz/h_MHz": {"HSE06": -2.06, "DD-PBE0": -2.07, "r²SCAN": -2.1, "PBEsol": -2.0}, "η_in_HSE06": 0.46}, {"nucleus": "¹⁴N", "count": 1, "place_Å": "-0.51 -2.27 0.17", "from_the_nearest_atom_with_the_most_spin_Å": 1.71, "neighbours": "2 B at 1.43 to 1.44 Å and 1 Si at 1.71 Å", "spin_on_each_atom": {"HSE06": 0.054, "DD-PBE0": 0.054, "r²SCAN": 0.053, "PBEsol": 0.052}, "spin_in_its_sphere_in_HSE06": {"s": 0.006, "p": 0.032}, "isotropic_a_MHz": {"HSE06": 18.4, "DD-PBE0": 18.5, "r²SCAN": 20.1, "PBEsol": 17.3}, "core's_part_of_a_in_HSE06_MHz": -2.29, "axial_b_MHz": {"HSE06": 2.86, "DD-PBE0": 2.88, "r²SCAN": 2.92, "PBEsol": 2.64}, "principal_values_in_HSE06_MHz": [24.1, 15.6, 15.4], "axis_of_b_in_HSE06": "0.41 0.50 0.76", "quadrupole_coupling_eQVzz/h_MHz": {"HSE06": -1.01, "DD-PBE0": -1.02, "r²SCAN": -1.01, "PBEsol": -0.95}, "η_in_HSE06": 0.3}, {"nucleus": "¹⁴N", "count": 1, "place_Å": "0.84 -1.55 3.73", "from_the_nearest_atom_with_the_most_spin_Å": 3.12, "neighbours": "3 B at 1.44 to 1.45 Å", "spin_on_each_atom": {"HSE06": 0.058, "DD-PBE0": 0.058, "r²SCAN": 0.058, "PBEsol": 0.056}, "spin_in_its_sphere_in_HSE06": {"s": 0.004, "p": 0.028}, "isotropic_a_MHz": {"HSE06": 11.6, "DD-PBE0": 11.6, "r²SCAN": 13.4, "PBEsol": 11.1}, "core's_part_of_a_in_HSE06_MHz": -2.04, "axial_b_MHz": {"HSE06": 2.42, "DD-PBE0": 2.44, "r²SCAN": 2.58, "PBEsol": 2.25}, "principal_values_in_HSE06_MHz": [16.4, 9.16, 9.11], "axis_of_b_in_HSE06": "0.03 -0.15 0.99", "quadrupole_coupling_eQVzz/h_MHz": {"HSE06": -0.11, "DD-PBE0": -0.12, "r²SCAN": -0.07, "PBEsol": 0.16}, "η_in_HSE06": 0.02}, {"nucleus": "¹⁴N", "count": 1, "place_Å": "-0.41 0.62 3.59", "from_the_nearest_atom_with_the_most_spin_Å": 3.76, "neighbours": "3 B at 1.44 to 1.45 Å", "spin_on_each_atom": {"HSE06": 0.014, "DD-PBE0": 0.014, "r²SCAN": 0.015, "PBEsol": 0.015}, "spin_in_its_sphere_in_HSE06": {"s": 0.001, "p": 0.005}, "isotropic_a_MHz": {"HSE06": 2.65, "DD-PBE0": 2.67, "r²SCAN": 3.1, "PBEsol": 2.81}, "core's_part_of_a_in_HSE06_MHz": -0.34, "axial_b_MHz": {"HSE06": 0.52, "DD-PBE0": 0.52, "r²SCAN": 0.6, "PBEsol": 0.48}, "principal_values_in_HSE06_MHz": [3.68, 2.17, 2.1], "axis_of_b_in_HSE06": "-0.31 0.38 0.87", "quadrupole_coupling_eQVzz/h_MHz": {"HSE06": -0.09, "DD-PBE0": -0.1, "r²SCAN": -0.03, "PBEsol": 0.15}}, {"nucleus": "¹¹B", "count": 1, "place_Å": "3.43 -1.51 0.33", "from_the_nearest_atom_with_the_most_spin_Å": 2.62, "neighbours": "3 N at 1.43 to 1.46 Å", "spin_on_each_atom": {"HSE06": 0.004, "DD-PBE0": 0.004, "r²SCAN": 0.004, "PBEsol": 0.005}, "spin_in_its_sphere_in_HSE06": {"p": 0.001}, "isotropic_a_MHz": {"HSE06": -1.59, "DD-PBE0": -1.6, "r²SCAN": -1.54, "PBEsol": -1.34}, "core's_part_of_a_in_HSE06_MHz": -0.24, "axial_b_MHz": {"HSE06": 0.61, "DD-PBE0": 0.61, "r²SCAN": 0.61, "PBEsol": 0.57}, "principal_values_in_HSE06_MHz": [-2.57, -1.83, -0.36], "axis_of_b_in_HSE06": "0.93 -0.10 -0.36", "quadrupole_coupling_eQVzz/h_MHz": {"HSE06": 3.7, "DD-PBE0": 3.72, "r²SCAN": 3.72, "PBEsol": 3.42}, "η_in_HSE06": 0.01}], "agreement_between_methods": {"about": "Each is against HSE06. The overlap is 1 − Σ|s − s′|/Σ(|s| + |s′|) over all atoms, and is 1 where their spins are the same. The counts and the mean are over the shells above that have a principal value of 5 MHz or more in HSE06, and the mean is of the changes' sizes, in the principal value whose axis lies nearest to that of HSE06's largest. DD-PBE0 has nearly HSE06's share of exact exchange in this host, so their agreement is little test.", "DD-PBE0": {"overlap_of_the_atoms'_spins": 1.0, "shells_with_the_same_sign_of_a": "5 of 5", "same_strongest_shell": true, "mean_change_in_the_largest_principal_value_percent": 0}, "r²SCAN": {"overlap_of_the_atoms'_spins": 0.99, "shells_with_the_same_sign_of_a": "5 of 5", "same_strongest_shell": true, "mean_change_in_the_largest_principal_value_percent": 9}, "PBEsol": {"overlap_of_the_atoms'_spins": 0.96, "shells_with_the_same_sign_of_a": "5 of 5", "same_strongest_shell": true, "mean_change_in_the_largest_principal_value_percent": 6}}, "host_crystal": {"space_group": "P6_3/mmc", "primitive_cell_Å": ["2.5040 0.0000 0.0000", "-1.2520 2.1685 0.0000", "0.0000 0.0000 6.6610"], "supercell_matrix": [[-2, 3, -1], [-2, 3, 1], [5, 3, -1]], "nearest_image_Å": 12.8}, "run_times": ["a rough start in PBEsol or PBEsol+U, an HSE06 relaxation, and the couplings in HSE06 and then in the three other methods, in VASP (168 atoms): 1,878 s on 16 vCPUs (AMD EPYC)."]}